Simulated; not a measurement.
{"formula": "AgAlCr4Se8", "space_group": "F-43m", "property": "Bader charges", "method": {"name": "r²SCAN, with Bader's analysis of the density", "program": "our DFT code", "known_error": "In our tests on over 100 crystals, our DFT code's and VASP's mean charges of an element differed by 0.01 e in the median, and by about 0.3 e at most, in perchlorates, where our DFT code's match a calculation with all the electrons."}, "notes": ["Sites are numbered by element in the order of the structure's list, and are given only where an element's atoms differ by 0.05 e or more.", "A Bader charge is not an oxidation state: in a salt it's usually smaller, and in an alloy it also counts how the atoms share the space.", "Our own script averages the atoms' charges, and gives any maximum of the density on a bond between two like atoms of a non-metal or metalloid to those atoms.", "The remaining notes are on the crystal's structure and ground state.", "r²SCAN can choose the wrong magnetic order, or give one to a crystal that really has none."], "caution": "The crystal's structure or ground state is in some doubt; see the notes after the results.", "structure": {"cell": {"a": 10.638}, "sites": [["Ag", "4a", 0, 0, 0], ["Al", "4c", 0.25, 0.25, 0.25], ["Cr", "16e", 0.6285, 0.6285, 0.6285], ["Se", "16e", 0.3825, 0.3825, 0.3825], ["Se", "16e", 0.8615, 0.8615, 0.8615]], "relaxed_in": "r²SCAN", "starting_structure": "a calculated one, made by putting other elements into a structure from the Materials Project or the Crystallography Open Database and relaxing it with the learned potential PET-OMat"}, "values": {"mean_charges_e": {"Ag": 0.34, "Al": 2.19, "Cr": 1.27, "Se": -0.95}, "charges_of_unlike_sites_e": {"Se1": -1.15, "Se2": -0.75}, "mean_basin_volumes_Å3": {"Ag": 22.2, "Al": 7.1, "Cr": 10.9, "Se": 28.5}}, "ground_state": {"method": "r²SCAN", "program": "our DFT code", "energy_above_hull_meV_per_atom": 0, "magnetic_order": "ferromagnetic"}, "notes_on_the_results": {"notes": ["The remaining notes are on the crystal's structure and ground state.", "Without a U, the gap in r²SCAN of a compound with moments on an open d shell can be several times too narrow."]}, "run_times": {"this_property": ["Our DFT code, r²SCAN single point with Bader charges (14 atoms, 128 k-points, spin-polarised): 57 s on 4 vCPUs (AMD EPYC)."]}}